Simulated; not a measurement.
{"formula": "K2ZrGe2O7", "space_group": "C2/c", "property": "point defect", "of": {"defect": "O vacancy", "site": ["O", "4e", 0, 0.1391, 0.25]}, "method": {"name": "DD-RSH-CAM supercell at one k-point, with the atoms held where r²SCAN left them after a search in PBEsol, and corrected for its size", "program": "VASP 6.6.1, with our DFT code for the band gap and the permittivities, and pydefect 0.10.1 for the correction", "known_error": "Seven anion vacancies' levels were 0.2 eV from measured ones on average."}, "notes": ["The remaining notes are on the crystal's structure and ground state.", "The gap in r²SCAN is typically 20 to 30% too narrow, by our tests."], "caution": "Some of these results are doubtful; see the notes after them.", "values": {"host_band_gap_eV": 7.96, "stable_charges": null, "transition_levels": [{"charges": "+2/0", "above_valence_band_eV": 4.27, "below_conduction_band_eV": 3.69}, {"charges": "0/-2", "above_valence_band_eV": null, "below_conduction_band_eV": null}]}, "structure": {"cell": {"a": 9.992, "b": 5.56, "c": 12.964, "beta": 105.21}, "sites": [["K", "8f", 0.1502, 0.2088, 0.6795], ["Zr", "4c", 0.25, 0.25, 0], ["Ge", "8f", 0.0363, 0.2811, 0.3781], ["O", "4e", 0, 0.1391, 0.25], ["O", "8f", 0.1221, 0.4488, 0.8716], ["O", "8f", 0.1268, 0.3404, 0.1022], ["O", "8f", 0.1319, 0.0599, 0.4587]], "relaxed_in": "r²SCAN", "starting_structure": "a measured one from the Crystallography Open Database"}, "ground_state": {"method": "r²SCAN", "program": "our DFT code", "energy_above_hull_meV_per_atom": 0, "magnetic_order": "none"}, "notes_on_the_results": {"notes": ["Charges from +2 to −2 were calculated, in a supercell of 72 atoms whose images lie 9.7 Å apart. There, at one mean-value k-point, away from Γ, VASP relaxed 15 defect structures with PBEsol, and then, with r²SCAN, the best at each charge that the defect held. A relaxation stops, often at its first step in the second functional, once it is predicted to gain under 4 meV more in the first or 8 meV in the second, and that gain is counted. One that runs out of steps may have up to 50 meV left. The size correction (after Kumagai and Oba) uses a static permittivity of 10.4 to 13.9 by axis. Of three sites it is on the one that is lowest at a charge of +2, by 0.39 and 0.98 eV in PBEsol. Its other charges were started only there, and on another site its levels may differ. Of the four sites that O has, only three were calculated.", "VASP then ran DD-RSH-CAM on five of the defect's structures and on the perfect cell, with the atoms held. Those are the states that were stable in r²SCAN or might become so, and the hybrid hasn't tested any other charge. The valence-band top is the perfect cell's highest level, moved by r²SCAN's step from its k-point to the true top, and the gap of 8.0 eV is DD-RSH-CAM's by our DFT code. DD-RSH-CAM's share of exact exchange falls from 100% at short range to 31% at long range, which is the inverse of the crystal's electronic permittivity, and is half way between at 0.3 Å. Where a band edge is made of d levels whose shell isn't full, DD-RSH-CAM's gap can be far too wide: by 1 to 3 eV in the monoxides from MnO to NiO (Liu et al., 2020, J. Phys.: Condens. Matter 32, 015502). In our tests it is 0.7 eV too wide in TiO₂, whose shell is empty, and in LiCoO₂, whose cobalt has no moment, it is 6.5 eV where HSE06 gives 4.2.", "The study in r²SCAN has these doubts. At a charge of −2, but for the move of the conduction-band bottom to HSE06's, electrons are bound hardly more deeply than in the perfect crystal, if at all, and may lie on the host. So that charge isn't counted. Whether a charge more negative than 0 is stable isn't known, since that turns on an energy that this method can't give. The hybrid ran only on its structures, so a level beside a charge of −2 isn't settled here either.", "As the Fermi level rises through the gap, the defect's charge seems to go from +2 to 0, then −2. (+2/0) lies 4.27 eV above the valence-band top and 3.69 eV below the conduction-band bottom. It takes more than one electron at once (negative U), and there the charge +1 lies 1.36 eV higher. (0/−2) isn't settled, and came out 6.90 eV above the valence-band top and 1.06 eV below the conduction-band bottom. It takes more than one electron at once (negative U), and there the charge −1 lies 0.35 eV higher.", "Counting from the valence-band top, the study from r²SCAN's energies, in HSE06's gap of 5.9 eV, has (+2/0) at 2.73 eV; (0/−2) at 4.98 eV. That puts (+2/0) 3.21 eV and (0/−2) 0.96 eV below HSE06's conduction-band bottom. Not all of that study's levels are settled.", "At a charge of +2, its 2 nearest Ge (at first 1.79 Å away) move about 0.9 Å outwards. At a charge of 0, its 2 nearest Ge (at first 1.79 Å away) move about 0.3 Å inwards. At a charge of −2, its 2 nearest Ge (at first 1.79 Å away) move about 0.2 Å inwards.", "At a charge of −1, DD-RSH-CAM leaves a force of 1.1 eV/Å, net of any in the perfect cell, on an atom of a localised state that misses being stable by 0.35 eV, so that state might gain up to some tenths of an eV by relaxing."]}, "run_times": {"this_property": ["Our DFT code, r²SCAN DFPT permittivity and Born charges with their ground state (24 atoms, 32 k-points, further k-points of its own for the field's response): 30 s on 16 vCPUs (Intel Xeon).", "Our DFT code, RPA@r²SCAN dielectric matrix at one q-point with its ground state (24 atoms, 3 k-points, 1,449 empty bands, 150 eV screening cutoff): 48 s on 16 vCPUs (Intel Xeon).", "Our DFT code, DD-RSH-CAM single point (24 atoms, 15 k-points): 63 s on 16 vCPUs (Intel Xeon).", "Our DFT code, DD-RSH-CAM's screened stand-in single point with band energies (24 atoms, 15 k-points, bands at 2 k-points): 93 s on 16 vCPUs (Intel Xeon).", "Our DFT code, r²SCAN single point (24 atoms, 32 k-points): 12 s on 4 vCPUs (AMD EPYC).", "Our DFT code, HSE06 single point with band energies (24 atoms, 15 k-points, bands at 2 k-points): 73 s on 16 vCPUs (Intel Xeon).", "Our DFT code, r²SCAN single point with band energies (24 atoms, 54 k-points, bands at 4 k-points): 30 s on 4 vCPUs (Intel Xeon).", "Our DFT code, r²SCAN DFPT Γ-point phonons, permittivity and Born charges with their ground state (24 atoms, 32 k-points, further k-points of its own for the field's response): 41 s on 16 vCPUs (AMD EPYC).", "pydefect, finite-size charge corrections, 20 runs: 2 to 4 s each on 4 vCPUs, summing to 49 s.", "Its runs, timed or not, include those on the perfect crystal, and the semilocal search for the defect's structures."]}}